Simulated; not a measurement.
{"formula": "BaPdIn", "space_group": "P2_13", "property": "plasma frequency and Fermi velocity", "method": {"name": "r²SCAN", "program": "The DFT code and BoltzTraP2 26.3.1", "known_error": "In our tests on 28 metals, its plasma frequencies missed the measured ones by 13% in the median and were mostly too high, most of all in the magnets Fe and FeSn, at 1.7 and 2.6 times the measured."}, "notes": ["BoltzTraP2 interpolated the bands from 45 irreducible k-points. The sums over the Fermi surface are at 300 K, without spin–orbit coupling. The plasma frequency is Drude's, unscreened. All electrons are taken to have one mean free path λ, which isn't calculated. Correlations that make electrons heavier are left out."], "caution": "The crystal's structure or ground state is in some doubt; see the notes after the results.", "structure": {"cell": {"a": 7.226}, "sites": [["Ba", "4a", 0.0808, 0.0808, 0.0808], ["Pd", "4a", 0.8219, 0.8219, 0.8219], ["In", "4a", 0.407, 0.407, 0.407]], "relaxed_in": "r²SCAN", "starting_structure": "a calculated one from the Alexandria database"}, "values": {"plasma_frequency_eV": 2.86, "rms_fermi_velocity_1e5_m_per_s": 4.34, "resistivity_times_mean_free_path_1e-16_ohm_m2": 28.3}, "ground_state": {"method": "r²SCAN", "program": "dft", "energy_above_hull_meV_per_atom": 21, "magnetic_order": "none"}, "notes_on_the_results": {"notes": ["On their own k-mesh, these sums have 0.52 states per eV and atom at the Fermi level.", "The remaining notes are on the crystal's structure and ground state.", "The crystal lies 21 meV per atom above another structure of this formula, one from Alexandria in space group C2/m."]}, "run_times": {"this_property": ["r²SCAN single point with band energies (12 atoms, 128 k-points, bands at 22 k-points): 31 s on 4 vCPUs (AMD EPYC).", "r²SCAN single point with band energies, 2 runs (12 atoms, 128 k-points): 9 s (bands at 45 k-points) and 44 s (bands at 320 k-points) on 16 vCPUs.", "BoltzTraP2, band interpolation and Boltzmann transport, 2 runs (12 atoms, 6 bands): 3 s (22 irreducible k-points) and 4 s (45 irreducible k-points) on 4 vCPUs (AMD EPYC).", "Together these used 17 vCPU-minutes."]}}